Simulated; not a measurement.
{"formula": "W4Mo5", "space_group": "I4/mmm", "property": "electric field gradients and quadrupole couplings", "method": {"name": "r²SCAN", "program": "dft", "known_error": "In our tests on 74 crystals, 83 quadrupole couplings of various elements lay typically 10% from the measured ones, and within 25% four times in five, though small ones can be far off."}, "notes": ["The gradients are for atoms at rest. Vzz is the tensor's principal value of largest size. A coupling is the size of eQVzz/h, for the isotope's tabulated quadrupole moment Q (Stone, IAEA, INDC(NDS)-0833, 2021). A site's number counts its element's sites in the structure's order.", "Spin–orbit coupling is left out, which can move the gradients at and beside W. In our tests it moved some heavy elements' by next to nothing, and Bi's in Bi₂Se₃ by over half."], "caution": "Some of these results are doubtful; see the notes after them.", "values": {"sites": {"W": {"Vzz_1e21_V_per_m2": null}, "Mo1": {"Vzz_1e21_V_per_m2": 0.54, "asymmetry": 0.0, "Vzz_axis": "along c", "isotope": "95Mo", "quadrupole_coupling_size_MHz": 0.286, "highest_NQR_line_MHz": 0.086}, "Mo2": {"Vzz_1e21_V_per_m2": 1.3, "asymmetry": 0.74, "Vzz_axis": "at right angles to c", "isotope": "95Mo", "quadrupole_coupling_size_MHz": 0.69, "highest_NQR_line_MHz": 0.19}}}, "structure": {"cell": {"a": 9.477, "c": 3.158}, "sites": [["W", "8i", 0.333, 0, 0], ["Mo", "2a", 0, 0, 0], ["Mo", "8h", 0.3335, 0.3335, 0]], "relaxed_in": "r²SCAN", "starting_structure": "a calculated one from the Alexandria database"}, "ground_state": {"method": "r²SCAN", "program": "dft", "energy_above_hull_meV_per_atom": 12, "magnetic_order": "none"}, "notes_on_the_results": {"notes": ["In 10²¹ V/m², Vzz comes out as −1.05 (asymmetry 0.67) at W. That isn't given as a value, since it changes much with the k-points.", "At Mo1, a coarser mesh of k-points changes the gradient by 10%.", "At Mo2, a coarser mesh of k-points changes the gradient by 8%.", "By Löwdin's projections, Mo1's d orbitals hold 5.22 electrons, and dxy + dx²−y² − (dxz + dyz)/2 − dz² is −0.01, with z along the axis of Vzz; Mo2's d orbitals hold 5.27 electrons, and dxy + dx²−y² − (dxz + dyz)/2 − dz² is +0.03, with z along the axis of Vzz. These counts move charge from anions to cations, so they compare only between sites with like neighbours, and to about 0.03 electron. A positive imbalance makes Vzz more positive, but uneven p orbitals, which aren't counted, often outweigh it."]}, "run_times": {"this_property": ["r²SCAN single point with electric field gradients (9 atoms, 2,592 k-points): 14 s on 16 vCPUs (AMD EPYC).", "r²SCAN single point with electric field gradients (9 atoms, 1,280 k-points): 23 s on 4 vCPUs (AMD EPYC).", "r²SCAN single point (9 atoms, 648 k-points): 21 s on 4 vCPUs (AMD EPYC).", "Together these used 6.7 vCPU-minutes."]}}